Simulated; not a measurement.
{"formula": "Y2TaRh4Ge3", "space_group": "P-4m2", "property": "electric field gradients and quadrupole couplings", "method": {"name": "r²SCAN", "program": "dft", "known_error": "In our tests on 74 crystals, 83 quadrupole couplings of various elements lay typically 10% from the measured ones, and within 25% four times in five, though small ones can be far off."}, "notes": ["The gradients are for atoms at rest. Vzz is the tensor's principal value of largest size. A coupling is the size of eQVzz/h, for the isotope's tabulated quadrupole moment Q (Stone, IAEA, INDC(NDS)-0833, 2021). A site's number counts its element's sites in the structure's order.", "Spin–orbit coupling is left out, which can move the gradients at and beside Ta. In our tests it moved some heavy elements' by next to nothing, and Bi's in Bi₂Se₃ by over half."], "caution": "Some of these results are doubtful; see the notes after them.", "values": {"sites": {"Y": {"Vzz_1e21_V_per_m2": -2.26, "asymmetry": 0.69}, "Ta": {"Vzz_1e21_V_per_m2": 7.79, "asymmetry": 0.0, "isotope": "181Ta", "quadrupole_coupling_size_MHz": 597, "highest_NQR_line_MHz": 128}, "Rh1": {"Vzz_1e21_V_per_m2": 2.2, "asymmetry": 0.0}, "Rh2": {"Vzz_1e21_V_per_m2": 3.42, "asymmetry": 0.0}, "Rh3": {"Vzz_1e21_V_per_m2": 16.2, "asymmetry": 0.4}, "Ge1": {"Vzz_1e21_V_per_m2": 3.4, "asymmetry": 0.0, "Vzz_axis": "along c", "isotope": "73Ge", "quadrupole_coupling_size_MHz": 16.1, "highest_NQR_line_MHz": 2.69}, "Ge2": {"Vzz_1e21_V_per_m2": -4.76, "asymmetry": 0.26, "Vzz_axis": "along c (towards a neighbouring Rh)", "isotope": "73Ge", "quadrupole_coupling_size_MHz": 22.6, "highest_NQR_line_MHz": 3.74}}}, "structure": {"cell": {"a": 4.1, "c": 10.649}, "sites": [["Y", "2g", 0, 0.5, 0.2635], ["Ta", "1a", 0, 0, 0], ["Rh", "1c", 0.5, 0.5, 0.5], ["Rh", "1d", 0, 0, 0.5], ["Rh", "2g", 0, 0.5, 0.8584], ["Ge", "1b", 0.5, 0.5, 0], ["Ge", "2g", 0, 0.5, 0.6285]], "relaxed_in": "r²SCAN", "starting_structure": "a calculated one from the Alexandria database"}, "ground_state": {"method": "r²SCAN", "program": "dft", "energy_above_hull_meV_per_atom": 41, "magnetic_order": "none"}, "notes_on_the_results": {"notes": ["By Löwdin's projections, Ge1's p orbital along the axis of Vzz holds 1.02 electrons, and the two across it 1.05 each on average; Ge2's p orbital along the axis of Vzz holds 1.04 electrons, and the two across it 1.00 each on average. These counts move charge from anions to cations, so they compare only between sites with like neighbours, and to about 0.03 electron. In our tests an imbalance of under 0.2 electron followed the gradient poorly.", "At Y, Ta, Rh1, Rh2 and Rh3, a coarser mesh of k-points may change the gradient by up to a quarter, or by 0.04 × 10²¹ V/m² where it is small."]}, "run_times": {"this_property": ["r²SCAN single point with electric field gradients (10 atoms, 2,250 k-points): 34 s on 16 vCPUs (AMD EPYC).", "r²SCAN single point with electric field gradients (10 atoms, 968 k-points): 55 s on 4 vCPUs (AMD EPYC).", "r²SCAN single point (10 atoms, 486 k-points): 51 s on 4 vCPUs (AMD EPYC).", "Together these used 16 vCPU-minutes."]}}